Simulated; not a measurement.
{"formula": "Hf4Ni3Cu", "space_group": "Pmm2", "property": "plasma frequency and Fermi velocity", "method": {"name": "r²SCAN", "program": "The DFT code and BoltzTraP2 26.3.1", "known_error": "In our tests on 28 metals, its plasma frequencies missed the measured ones by 13% in the median and were mostly too high, most of all in the magnets Fe and FeSn, at 1.7 and 2.6 times the measured."}, "notes": ["BoltzTraP2 interpolated the bands from 684 irreducible k-points. The sums over the Fermi surface are at 300 K, without spin–orbit coupling. The plasma frequency is Drude's, unscreened. All electrons are taken to have one mean free path λ, which isn't calculated. Correlations that make electrons heavier are left out."], "structure": {"cell": {"a": 3.226, "b": 4.08, "c": 9.868}, "sites": [["Hf", "1a", 0, 0, 0], ["Hf", "1b", 0, 0.5, 0.2875], ["Hf", "1c", 0.5, 0, 0.5038], ["Hf", "1d", 0.5, 0.5, 0.7776], ["Ni", "1a", 0, 0, 0.7255], ["Ni", "1b", 0, 0.5, 0.5585], ["Ni", "1c", 0.5, 0, 0.223], ["Cu", "1d", 0.5, 0.5, 0.0633]], "relaxed_in": "r²SCAN", "starting_structure": "a calculated one from the Alexandria database"}, "values": {"plasma_frequency_eV": 3.05, "rms_fermi_velocity_1e5_m_per_s": 3.09, "resistivity_times_mean_free_path_1e-16_ohm_m2": 17.8, "lowest_plasma_frequency_eV": 2.51, "highest_plasma_frequency_eV": 3.8, "resistivity_times_mean_free_path_along_best_axis_1e-16_ohm_m2": 12.0, "resistivity_times_mean_free_path_along_worst_axis_1e-16_ohm_m2": 25.4}, "ground_state": {"method": "r²SCAN", "program": "dft", "energy_above_hull_meV_per_atom": 19, "magnetic_order": "none"}, "notes_on_the_results": {"notes": ["The plasma frequency is 3.80 eV along a, 2.69 along b and 2.51 along c, with a root mean square of 3.05. On their own k-mesh, these sums have 0.60 states per eV and atom at the Fermi level.", "The resistivity times λ is 12.0 × 10⁻¹⁶ Ω m² along a, 22.0 along b and 25.4 along c, with a harmonic mean of 17.8."]}, "run_times": {"this_property": ["r²SCAN single point with band energies (8 atoms, 336 k-points, bands at 112 k-points): 46 s on 4 vCPUs (AMD EPYC).", "r²SCAN single point with band energies, 4 runs (8 atoms, 336 k-points): from 18 s (bands at 320 k-points) to 39 s (bands at 684 k-points) on 16 vCPUs (AMD EPYC), summing to 1.9 min.", "BoltzTraP2, band interpolation and Boltzmann transport, 3 runs (8 atoms, 8 bands): from 3 s (112 irreducible k-points) to 6 s (684 irreducible k-points) on 4 vCPUs (AMD EPYC), summing to 12 s.", "Together these used 34 vCPU-minutes."]}}